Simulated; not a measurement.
{"material": "amorphous SiO₂/largely crystalline HfO₂ with an oxide layer of 75% Zr and 25% Pr", "family": "dipole layers between amorphous silica and largely crystalline hafnia", "design": {"dopant": "Pr", "codopant": "Zr", "share": 75}, "added_cations_1e14_per_cm2": {"Pr": 1.81, "Zr": 5.44}, "method": "Learned potentials made this structure. NEP89 quenched the two films, and PET-MAD relaxed them, and then, with every mass set to 25 u, melted the middle of the stack at 5000 K, held it at 3200 K for 4.5 ps, cooled it to 1400 K in 9 ps and then to 100 K, and relaxed it. r²SCAN in our DFT code at 500 eV (PAW, Γ point, dipole correction) then relaxed it for up to 12 steps, towards 0.12 eV/Å. Atoms tagged 0 stayed where the potentials put them, and those tagged 2 moved as one body. The undoped stacks' and crystalline oxides' values were calculated beforehand in our DFT code, with the same PAW files. A threshold shift is the vacuum step of a blank, which is the same stack with a layer of HfO₂, less this stack's. The learned potential is poor for open 4f shells, so it melted La in place of Pr, and only the DFT relaxation tells the two apart. There Pr is trivalent, with its 4f electrons held in the core, so their levels are left out of the gap.", "check_against_measurements": "This method missed its check: for six elements, differences between mean shifts were 0.32 V off, where 0.25 was allowed and predicting no change gives 0.44. That supports a large change's direction, and not its size. The other quantities are unchecked. No measured shift was compared for Pr. No measured shift was compared for Zr.", "limits": "There is no silicon channel, gate metal or fixed charge, and the layer was put at the interface by hand. The potentials have no explicit long-range electrostatics. PET-MAD's energies favour large dipoles more than r²SCAN's do, so it probably exaggerates differences between layers. The slab's free faces can set its gap. The melt's height is fixed by an assumed volume for each oxide, which the added thickness mostly repeats.", "note": "This is one small glass. Its step scatters from glass to glass by 0.6 to 1.2 V, depending on the layer, so only the mean of many is a prediction. A state's shares are as our DFT code divides it among the atoms, and another division would give other shares.", "caution": "Some of these results are doubtful; see the notes after them.", "zero_of_the_shifts": "The blank only adds HfO₂ to HfO₂, which should shift nothing, yet its vacuum step lies 0.26 ± 0.05 V from that of the stack with no layer, for an unknown cause. So the zero of these shifts is unsure by about that much, and those from the blank were mostly more negative than the measured ones.", "threshold_shift_of_all_cells_V": {"mean": -0.261, "standard_error": 0.068, "cells": 128, "mean_from_the_stack_with_no_layer": 0.004}, "r2SCAN": {"vacuum_step_hafnia_less_silica_eV": -1.654, "slab_gap_eV": 4.308, "highest_filled_state_shares": {"Si": 0.03, "O": 0.95, "Hf": 0.0, "Zr": 0.01, "Pr": 0.01}, "lowest_empty_state_shares": {"Si": 0.0, "O": 0.41, "Hf": 0.57, "Zr": 0.01, "Pr": 0.0}, "threshold_shift_V": -0.124, "largest_force_left_eV_per_angstrom": 0.644, "dopants": {"Pr": {"effective_coordination_number": 6.4, "oxygen_bond_angstrom": 2.444, "share_of_its_oxygens_on_Si": 0.62, "share_of_its_oxygens_on_Hf": 0.38}, "Zr": {"effective_coordination_number": 4.96, "oxygen_bond_angstrom": 2.067, "share_of_its_oxygens_on_Si": 0.71, "share_of_its_oxygens_on_Hf": 0.17}}, "Si_O_Si_bridges": 37, "oxygens_on_one_Si": 22, "O_O_bonds": 0}, "structure_from_the_learned_potentials": {"cell_angstrom": [10.5, 10.5, 29.0], "elements": "Si O O Si O O O O O O O O O O Si O O O O Si O Si O Si O O O Si O O Si O Si Si O O O O O Si O O Si Si Si Si Si O O O O O O Si Si O O O Si Si Si Si O O O O O O Si Si O O O O O Hf O O Hf Hf O O O Hf Hf O Hf O Hf O O Hf O O O O O O O O O O Hf Hf O Hf O Hf Hf Hf O O Hf O O O O O O O O Hf O O O O O O Hf O O Hf O Hf Hf O Hf O Hf Hf Hf O O O O O Zr O O O O O O Zr Zr O O Pr O O Pr Zr O Zr O Zr O", "tags": "01100000110010110111111101010010011001101110101111100110110000110000011012222112121222122211122222122121112111112111221112112121122211112221212211111111111111111111111", "positions_angstrom": [[5.218, 5.362, 7.796], [1.276, 6.594, 11.829], [7.863, 5.848, 9.518], [4.324, 3.213, 5.907], [1.137, 1.319, 5.722], [6.629, 0.207, 5.925], [0.399, 10.289, 7.877], [4.559, 6.758, 7.237], [4.021, 7.531, 11.061], [6.047, 1.16, 12.099], [2.836, 3.386, 5.265], [2.194, 7.564, 6.452], [0.793, 8.229, 9.836], [7.838, 1.337, 8.042], [1.659, 2.105, 9.004], [10.477, 5.602, 9.715], [4.456, 1.588, 6.035], [9.027, 9.342, 9.492], [6.428, 5.82, 15.202], [0.146, 2.628, 13.946], [5.374, 5.35, 9.397], [3.885, 10.286, 8.988], [4.377, 10.308, 10.492], [6.616, 5.349, 10.474], [0.028, 6.51, 5.304], [8.427, 1.458, 10.647], [10.154, 7.907, 7.458], [0.202, 6.886, 10.678], [5.563, 3.87, 5.031], [4.366, 4.037, 7.329], [4.811, 0.156, 12.02], [4.326, 9.26, 6.084], [7.028, 4.199, 5.732], [9.156, 5.088, 8.904], [9.226, 7.322, 11.184], [3.38, 8.829, 8.449], [7.637, 2.713, 5.941], [6.77, 8.566, 10.623], [4.183, 6.884, 13.886], [1.472, 2.885, 6.001], [2.164, 4.38, 18.288], [6.253, 6.399, 11.701], [7.403, 7.118, 15.503], [0.607, 7.782, 6.134], [3.42, 6.967, 15.388], [0.201, 0.11, 6.255], [8.368, 8.685, 10.883], [6.946, 3.912, 11.098], [2.965, 0.469, 15.796], [9.872, 3.291, 15.199], [5.375, 9.55, 18.408], [1.792, 2.91, 7.593], [9.182, 0.542, 5.944], [5.539, 7.886, 11.49], [8.871, 1.951, 9.2], [9.522, 5.233, 7.354], [8.835, 3.533, 9.04], [2.624, 0.8, 8.854], [10.381, 8.952, 8.69], [7.81, 1.194, 6.44], [5.103, 0.162, 6.477], [3.623, 8.076, 7.023], [2.153, 2.824, 10.369], [0.061, 1.704, 9.325], [5.194, 0.178, 8.084], [0.514, 9.245, 5.42], [6.644, 5.122, 7.028], [0.252, 3.848, 5.528], [9.777, 5.136, 5.766], [7.038, 9.974, 14.934], [2.108, 7.778, 14.773], [8.309, 4.967, 5.045], [7.176, 9.896, 20.257], [5.43, 8.449, 22.145], [5.431, 5.73, 21.96], [1.933, 6.984, 23.542], [1.932, 5.731, 21.96], [3.712, 4.548, 20.349], [8.776, 5.847, 19.588], [5.428, 1.729, 23.534], [9.26, 7.584, 18.682], [3.678, 0.436, 23.898], [5.047, 1.853, 17.871], [7.179, 9.567, 22.431], [0.18, 4.322, 22.448], [1.927, 3.204, 22.152], [4.715, 1.334, 15.896], [7.176, 2.876, 23.968], [8.926, 1.729, 23.536], [8.929, 3.207, 22.155], [7.24, 8.402, 14.515], [3.791, 3.405, 18.654], [0.111, 5.143, 20.159], [7.178, 8.131, 23.964], [1.923, 0.481, 21.947], [8.933, 5.735, 21.966], [8.926, 0.482, 21.947], [1.931, 8.451, 22.144], [2.048, 10.03, 18.286], [0.177, 2.876, 23.969], [5.428, 0.478, 21.946], [1.509, 3.29, 13.432], [3.679, 4.319, 22.44], [1.838, 0.683, 19.954], [0.266, 1.801, 20.014], [5.525, 5.87, 19.905], [3.681, 8.133, 23.963], [1.978, 5.741, 19.706], [7.153, 3.279, 18.363], [8.909, 0.985, 19.881], [8.019, 0.596, 14.301], [6.93, 1.878, 19.878], [5.43, 6.983, 23.543], [8.883, 2.248, 18.319], [3.535, 5.393, 15.698], [8.333, 4.88, 17.885], [7.176, 0.434, 23.903], [3.683, 5.688, 23.915], [5.409, 4.552, 18.352], [4.418, 2.94, 14.904], [9.052, 10.141, 18.389], [3.68, 9.567, 22.427], [6.989, 7.145, 19.683], [3.662, 9.784, 20.326], [7.18, 5.688, 23.921], [1.62, 7.419, 18.631], [8.93, 8.454, 22.153], [0.292, 9.684, 20.27], [7.393, 8.81, 18.374], [5.43, 3.203, 22.149], [0.188, 5.688, 23.924], [1.926, 1.729, 23.535], [7.153, 2.884, 16.408], [5.362, 0.554, 19.795], [0.248, 8.885, 18.329], [9.614, 2.505, 12.696], [0.181, 9.569, 22.429], [0.175, 0.434, 23.904], [8.932, 6.986, 23.549], [3.537, 8.595, 18.475], [7.179, 4.321, 22.446], [3.893, 6.993, 19.619], [3.677, 2.877, 23.964], [0.184, 8.132, 23.962], [7.0, 7.49, 17.0], [3.545, 1.015, 12.599], [8.145, 4.413, 15.473], [3.849, 7.895, 16.636], [8.812, 6.333, 15.359], [8.792, 9.636, 12.09], [3.538, 1.839, 19.883], [0.229, 9.518, 16.343], [4.238, 4.328, 12.456], [1.617, 9.857, 14.94], [4.949, 4.77, 14.279], [7.222, 4.568, 20.289], [0.46, 1.034, 14.308], [9.188, 1.054, 16.322], [1.697, 9.446, 12.857], [7.352, 10.071, 16.561], [10.452, 0.428, 11.753], [7.506, 2.441, 12.319], [7.106, 3.741, 13.855], [2.994, 2.901, 12.2], [5.134, 9.121, 12.569], [2.715, 7.717, 12.593], [5.52, 10.488, 14.761]]}, "structure_after_r2SCAN": {"cell_angstrom": [10.5, 10.5, 29.0], "elements": "Si O O Si O O O O O O O O O O Si O O O O Si O Si O Si O O O Si O O Si O Si Si O O O O O Si O O Si Si Si Si Si O O O O O O Si Si O O O Si Si Si Si O O O O O O Si Si O O O O O Hf O O Hf Hf O O O Hf Hf O Hf O Hf O O Hf O O O O O O O O O O Hf Hf O Hf O Hf Hf Hf O O Hf O O O O O O O O Hf O O O O O O Hf O O Hf O Hf Hf O Hf O Hf Hf Hf O O O O O Zr O O O O O O Zr Zr O O Pr O O Pr Zr O Zr O Zr O", "tags": "01100000110010110111111101010010011001101110101111100110110000110000011012222112121222122211122222122121112111112111221112112121122211112221212211111111111111111111111", "positions_angstrom": [[5.218, 5.362, 7.796], [1.214, 6.564, 11.825], [7.82, 5.91, 9.504], [4.324, 3.213, 5.907], [1.137, 1.319, 5.722], [6.629, 0.207, 5.925], [0.399, 10.289, 7.877], [4.559, 6.758, 7.237], [4.021, 7.746, 11.029], [5.772, 1.484, 12.038], [2.836, 3.386, 5.265], [2.194, 7.564, 6.452], [0.783, 8.216, 9.833], [7.838, 1.337, 8.042], [1.673, 2.108, 9.015], [10.407, 5.624, 9.728], [4.456, 1.588, 6.035], [9.048, 9.39, 9.494], [6.498, 6.13, 14.941], [0.135, 2.833, 13.728], [5.325, 5.428, 9.396], [3.858, 10.307, 8.956], [4.27, 10.424, 10.482], [6.567, 5.427, 10.459], [0.028, 6.51, 5.304], [8.341, 1.502, 10.617], [10.154, 7.907, 7.458], [0.143, 6.904, 10.684], [5.563, 3.87, 5.031], [4.366, 4.037, 7.329], [4.718, 0.274, 11.999], [4.326, 9.26, 6.084], [7.028, 4.199, 5.732], [9.103, 5.12, 8.894], [9.198, 7.396, 11.214], [3.38, 8.829, 8.449], [7.637, 2.713, 5.941], [6.789, 8.591, 10.566], [4.259, 7.145, 13.693], [1.472, 2.885, 6.001], [2.24, 4.707, 18.055], [6.191, 6.476, 11.719], [7.446, 7.421, 15.313], [0.607, 7.782, 6.134], [3.532, 7.147, 15.213], [0.201, 0.11, 6.255], [8.371, 8.779, 10.893], [6.869, 3.979, 11.053], [2.736, 0.775, 15.589], [9.883, 3.514, 14.992], [5.427, 9.831, 18.229], [1.792, 2.91, 7.593], [9.182, 0.542, 5.944], [5.549, 8.024, 11.486], [8.835, 1.992, 9.184], [9.522, 5.233, 7.354], [8.773, 3.568, 9.034], [2.597, 0.797, 8.741], [10.381, 8.952, 8.69], [7.81, 1.194, 6.44], [5.103, 0.162, 6.477], [3.623, 8.076, 7.023], [2.184, 2.678, 10.442], [0.036, 1.744, 9.323], [5.194, 0.178, 8.084], [0.514, 9.245, 5.42], [6.644, 5.122, 7.028], [0.252, 3.848, 5.528], [9.777, 5.136, 5.766], [6.995, 10.269, 14.812], [2.186, 7.961, 14.64], [8.309, 4.967, 5.045], [7.248, 10.204, 20.065], [5.488, 8.736, 21.95], [5.489, 6.017, 21.765], [1.991, 7.272, 23.347], [1.99, 6.018, 21.765], [3.758, 4.818, 20.156], [8.838, 6.169, 19.418], [5.486, 2.016, 23.338], [9.303, 7.903, 18.511], [3.736, 0.723, 23.703], [4.831, 2.186, 17.376], [7.237, 9.854, 22.236], [0.238, 4.609, 22.253], [1.985, 3.491, 21.956], [4.436, 1.664, 15.493], [7.234, 3.163, 23.773], [8.985, 2.016, 23.341], [8.988, 3.494, 21.96], [7.273, 8.725, 14.355], [3.838, 3.691, 18.419], [0.176, 5.448, 19.971], [7.237, 8.418, 23.769], [1.981, 0.768, 21.752], [8.992, 6.022, 21.771], [8.984, 0.769, 21.752], [1.99, 8.738, 21.949], [2.108, 10.302, 18.078], [0.235, 3.163, 23.774], [5.486, 0.765, 21.751], [1.53, 3.461, 13.289], [3.738, 4.606, 22.245], [1.904, 0.954, 19.753], [0.324, 2.064, 19.827], [5.577, 6.144, 19.718], [3.739, 8.42, 23.768], [2.044, 6.026, 19.506], [7.263, 3.648, 18.128], [8.943, 1.302, 19.677], [7.825, 0.989, 14.117], [6.884, 2.175, 19.547], [5.488, 7.27, 23.348], [8.957, 2.574, 18.129], [3.702, 5.55, 15.419], [8.435, 5.23, 17.707], [7.234, 0.722, 23.708], [3.741, 5.975, 23.72], [5.464, 4.829, 18.171], [4.331, 3.144, 14.194], [9.137, 10.469, 18.211], [3.739, 9.854, 22.232], [7.032, 7.431, 19.494], [3.697, 10.047, 20.132], [7.239, 5.975, 23.726], [1.673, 7.707, 18.45], [8.989, 8.741, 21.958], [0.392, 9.943, 20.085], [7.461, 9.102, 18.178], [5.488, 3.49, 21.954], [0.246, 5.976, 23.728], [1.984, 2.016, 23.34], [7.234, 3.233, 16.208], [5.385, 0.815, 19.61], [0.306, 9.177, 18.133], [9.604, 2.715, 12.49], [0.24, 9.856, 22.234], [0.233, 0.721, 23.709], [8.991, 7.273, 23.354], [3.588, 8.855, 18.276], [7.237, 4.608, 22.25], [3.951, 7.273, 19.435], [3.736, 3.164, 23.769], [0.243, 8.419, 23.767], [7.028, 7.775, 16.816], [3.423, 0.929, 12.738], [8.194, 4.737, 15.221], [3.935, 8.056, 16.487], [8.87, 6.655, 15.175], [8.759, 9.764, 12.073], [3.63, 2.103, 19.672], [0.203, 9.774, 16.143], [4.052, 4.702, 12.164], [1.53, 10.021, 14.687], [5.058, 5.086, 13.85], [7.295, 4.863, 20.097], [0.371, 1.215, 14.089], [9.204, 1.351, 16.133], [1.501, 9.47, 12.643], [7.483, 10.334, 16.39], [10.438, 0.59, 11.622], [7.462, 2.509, 12.278], [7.114, 4.025, 13.662], [3.158, 2.987, 12.294], [5.29, 9.321, 12.511], [2.611, 7.786, 12.455], [5.431, 10.654, 14.8]]}, "notes_on_the_results": {"known_limit": "Where our DFT code holds a lanthanide's 4f shell in the core, it uses pslibrary's PAW files with an added f projector. That projector was set by agreement with VASP, so a repeat in VASP isn't wholly independent. "}, "run_times": ["melt and quench of 2 cells with the learned potential PET-MAD, 64 runs (167 atoms): 2,138 to 7,939 s each on 4 vCPUs (AMD EPYC, Intel Xeon).", "r²SCAN relaxation in our DFT code, 128 runs (167 atoms): 136 to 1,283 s each on 16 vCPUs (AMD EPYC, Intel Xeon).", "HSE06 single point in our DFT code, 4 runs (167 atoms): 531 to 1,352 s each on 16 vCPUs (AMD EPYC, Intel Xeon)."]}